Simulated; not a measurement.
{"material": "amorphous SiO₂/largely crystalline HfO₂ with an oxide layer of 75% Th and 25% Mo", "family": "dipole layers between amorphous silica and largely crystalline hafnia", "design": {"dopant": "Mo", "codopant": "Th", "share": 75}, "added_cations_1e14_per_cm2": {"Mo": 1.81, "Th": 5.44}, "method": "Learned potentials made this structure. NEP89 quenched the two films, and PET-MAD relaxed them, and then, with every mass set to 25 u, melted the middle of the stack at 5000 K, held it at 3200 K for 4.5 ps, cooled it to 1400 K in 9 ps and then to 100 K, and relaxed it. r²SCAN at 500 eV (PAW, Γ point, dipole correction) then relaxed it for up to 12 steps, towards 0.12 eV/Å. Atoms tagged 0 stayed where the potentials put them, and those tagged 2 moved as one body. The undoped stacks' and crystalline oxides' values were calculated beforehand in the DFT code, with the same PAW files. A threshold shift is the vacuum step of a blank, which is the same stack with a layer of HfO₂, less this stack's.", "check_against_measurements": "This method missed its check: for six elements, differences between mean shifts were 0.32 V off, where 0.25 was allowed and predicting no change gives 0.44. That supports a large change's direction, and not its size. The other quantities are unchecked. No measured shift was compared for Mo. No measured shift was compared for Th.", "limits": "There is no silicon channel, gate metal or fixed charge, and the layer was put at the interface by hand. The potentials have no explicit long-range electrostatics. PET-MAD's energies favour large dipoles more than r²SCAN's do, so it probably exaggerates differences between layers. The slab's free faces can set its gap. The melt's height is fixed by an assumed volume for each oxide, which the added thickness mostly repeats.", "note": "This is one small glass. Its step scatters from glass to glass by 0.6 to 1.2 V, depending on the layer, so only the mean of many is a prediction. A state's shares are as the DFT code divides it among the atoms, and another division would give other shares.", "zero_of_the_shifts": "The blank only adds HfO₂ to HfO₂, which should shift nothing, yet its vacuum step lies 0.26 ± 0.05 V from that of the stack with no layer, for an unknown cause. So the zero of these shifts is unsure by about that much, and those from the blank were mostly more negative than the measured ones.", "threshold_shift_of_all_cells_V": {"mean": -0.302, "standard_error": 0.068, "cells": 125, "mean_from_the_stack_with_no_layer": -0.033}, "r2SCAN": {"vacuum_step_hafnia_less_silica_eV": -1.799, "slab_gap_eV": 3.296, "highest_filled_state_shares": {"O": 0.91, "Si": 0.01, "Hf": 0.02, "Th": 0.06, "Mo": 0.0}, "lowest_empty_state_shares": {"O": 0.39, "Si": 0.0, "Hf": 0.03, "Th": 0.04, "Mo": 0.54}, "threshold_shift_V": 0.109, "largest_force_left_eV_per_angstrom": 0.118, "dopants": {"Mo": {"effective_coordination_number": 4.03, "oxygen_bond_angstrom": 1.781, "share_of_its_oxygens_on_Si": 0.0, "share_of_its_oxygens_on_Hf": 0.25}, "Th": {"effective_coordination_number": 5.46, "oxygen_bond_angstrom": 2.337, "share_of_its_oxygens_on_Si": 0.32, "share_of_its_oxygens_on_Hf": 0.45}}, "Si_O_Si_bridges": 44, "oxygens_on_one_Si": 8, "O_O_bonds": 0}, "structure_from_the_learned_potentials": {"cell_angstrom": [10.5, 10.5, 30.0], "elements": "O O O O O O O O O Si O O Si Si O Si Si Si O O O O O O O Si O O O O O Si O O O O O O O O O O Si Si Si O Si O O O Si O O O Si Si O O Si Si Si O Si O Si Si O O Si O Si Si O Hf O O O O O O O Hf Hf O O O Hf Hf O Hf O O O Hf Hf O Hf O O O Hf O O O O O O Hf O O O O Hf O O Hf O Hf Hf O O O O Hf O Hf O O O O O Hf O Hf Hf O Hf Hf O Hf O Hf O O O O O O O O O O Th Th O O Mo O O O Mo O O O Th O Th Th Th O", "tags": "10010001001010111010110111011000110111100011001000000010111011111011000022212112122111212112221111111212121121222111112212211211122222122122212211111111111111111111111111", "positions_angstrom": [[3.382, 9.4, 9.668], [7.977, 2.748, 6.913], [0.426, 9.484, 7.495], [2.384, 9.106, 12.688], [2.584, 2.646, 5.785], [4.185, 0.449, 6.246], [9.515, 9.741, 5.308], [1.319, 5.716, 9.816], [2.039, 4.202, 7.812], [7.746, 1.691, 8.108], [1.842, 1.045, 13.291], [6.371, 1.012, 7.651], [2.785, 0.453, 9.467], [0.568, 9.525, 5.869], [4.837, 3.614, 14.828], [5.424, 5.669, 9.62], [10.452, 6.074, 10.688], [9.56, 9.828, 8.283], [7.559, 0.721, 11.811], [1.297, 8.131, 5.371], [8.926, 6.101, 10.036], [3.723, 8.609, 14.944], [8.597, 4.931, 5.671], [8.176, 8.654, 11.727], [7.528, 2.202, 9.61], [1.844, 2.645, 13.042], [0.085, 3.268, 6.283], [9.412, 3.846, 14.179], [6.384, 9.424, 13.385], [8.351, 9.051, 7.527], [9.152, 0.88, 8.113], [5.559, 10.349, 6.904], [3.964, 1.416, 10.092], [0.13, 7.562, 11.292], [2.138, 6.81, 7.547], [1.667, 0.422, 10.67], [9.69, 9.457, 9.806], [5.777, 2.644, 11.572], [0.443, 2.794, 12.234], [9.245, 4.48, 8.255], [2.243, 1.184, 7.938], [7.773, 6.522, 7.622], [9.66, 3.725, 12.59], [2.646, 7.975, 13.838], [9.147, 3.828, 6.747], [1.614, 5.299, 5.488], [4.361, 1.824, 11.623], [8.038, 7.598, 5.286], [1.598, 0.23, 5.536], [6.657, 4.666, 8.882], [1.607, 3.85, 6.293], [4.051, 5.562, 8.805], [10.165, 6.702, 6.651], [6.602, 9.758, 5.765], [7.304, 2.19, 11.192], [1.216, 6.734, 6.212], [4.51, 0.788, 12.826], [5.537, 7.312, 9.688], [4.956, 8.839, 9.621], [2.69, 1.112, 6.368], [6.95, 9.703, 11.922], [10.251, 5.167, 12.04], [9.709, 8.886, 11.303], [3.249, 6.642, 13.149], [1.484, 10.37, 12.224], [8.066, 5.465, 8.803], [5.294, 5.181, 11.115], [8.319, 3.272, 11.824], [8.619, 6.443, 6.25], [5.19, 9.317, 8.136], [2.451, 5.576, 8.56], [8.099, 9.102, 5.916], [5.558, 3.947, 22.897], [4.088, 7.448, 24.284], [2.793, 2.201, 24.659], [4.293, 7.566, 18.986], [5.235, 9.197, 24.71], [9.72, 4.237, 19.521], [7.139, 5.294, 16.053], [8.088, 3.949, 22.707], [7.302, 5.736, 20.929], [6.675, 5.697, 23.188], [1.424, 2.2, 23.184], [4.085, 2.141, 20.861], [9.783, 7.023, 19.526], [4.272, 3.985, 19.103], [1.425, 9.199, 23.182], [0.266, 2.367, 19.142], [10.486, 2.197, 24.711], [2.895, 0.475, 20.536], [4.101, 9.291, 20.837], [2.794, 9.202, 24.657], [2.792, 5.703, 24.658], [4.088, 0.447, 24.287], [8.104, 3.861, 20.555], [7.137, 8.183, 18.758], [2.896, 3.826, 20.578], [6.329, 6.415, 13.607], [1.566, 2.2, 20.954], [1.562, 4.031, 19.096], [3.715, 7.84, 16.962], [2.838, 7.449, 22.7], [1.705, 7.215, 18.917], [5.233, 5.697, 24.71], [1.585, 9.087, 20.93], [8.043, 5.7, 24.664], [6.796, 2.219, 21.044], [5.448, 2.268, 19.246], [0.308, 3.95, 22.898], [6.84, 9.224, 21.071], [0.309, 7.45, 22.897], [10.487, 9.199, 24.71], [9.339, 7.449, 24.29], [9.352, 2.004, 20.599], [7.153, 3.503, 18.848], [5.42, 9.302, 19.257], [9.027, 6.756, 14.448], [2.93, 7.546, 20.542], [4.087, 3.947, 24.288], [8.088, 0.449, 22.705], [9.715, 4.945, 16.911], [8.044, 2.201, 24.665], [8.09, 7.448, 22.706], [0.479, 8.858, 19.006], [2.228, 5.71, 21.093], [6.676, 2.199, 23.19], [1.749, 2.276, 17.459], [5.138, 9.256, 17.146], [1.746, 5.453, 16.833], [2.838, 0.449, 22.701], [5.56, 0.449, 22.898], [9.341, 0.448, 24.288], [0.31, 0.449, 22.894], [1.423, 5.701, 23.184], [0.386, 5.562, 18.437], [5.235, 2.198, 24.714], [6.676, 9.199, 23.187], [8.074, 0.487, 20.643], [5.562, 7.448, 22.897], [9.338, 3.948, 24.291], [8.044, 9.201, 24.663], [8.084, 7.579, 20.398], [2.836, 3.949, 22.703], [10.485, 5.699, 24.712], [9.294, 1.788, 17.783], [3.21, 2.957, 12.103], [9.929, 8.84, 17.361], [1.367, 7.496, 14.691], [0.548, 0.38, 15.847], [10.422, 9.944, 12.296], [5.484, 2.557, 17.226], [1.207, 0.409, 19.029], [8.09, 9.862, 17.195], [7.816, 3.118, 16.696], [5.822, 9.599, 10.757], [3.297, 0.894, 15.845], [1.888, 0.537, 16.857], [7.107, 8.272, 15.772], [9.285, 9.521, 20.04], [2.188, 9.253, 17.466], [7.371, 6.69, 14.99], [7.224, 0.926, 15.82], [4.304, 6.073, 16.343], [4.202, 0.54, 18.963], [3.668, 3.964, 16.708], [6.848, 0.468, 18.99], [0.455, 5.473, 14.997], [4.561, 4.903, 13.131], [5.225, 0.014, 14.832], [1.998, 3.722, 14.253]]}, "structure_after_r2SCAN": {"cell_angstrom": [10.5, 10.5, 30.0], "elements": "O O O O O O O O O Si O O Si Si O Si Si Si O O O O O O O Si O O O O O Si O O O O O O O O O O Si Si Si O Si O O O Si O O O Si Si O O Si Si Si O Si O Si Si O O Si O Si Si O Hf O O O O O O O Hf Hf O O O Hf Hf O Hf O O O Hf Hf O Hf O O O Hf O O O O O O Hf O O O O Hf O O Hf O Hf Hf O O O O Hf O Hf O O O O O Hf O Hf Hf O Hf Hf O Hf O Hf O O O O O O O O O O Th Th O O Mo O O O Mo O O O Th O Th Th Th O", "tags": "10010001001010111010110111011000110111100011001000000010111011111011000022212112122111212112221111111212121121222111112212211211122222122122212211111111111111111111111111", "positions_angstrom": [[3.35, 9.42, 9.646], [7.977, 2.748, 6.913], [0.426, 9.484, 7.495], [2.388, 9.18, 12.494], [2.584, 2.646, 5.785], [4.185, 0.449, 6.246], [9.515, 9.741, 5.308], [1.332, 5.723, 9.833], [2.039, 4.202, 7.812], [7.746, 1.691, 8.108], [1.803, 1.099, 13.214], [6.371, 1.012, 7.651], [2.768, 0.475, 9.44], [0.568, 9.525, 5.869], [4.911, 3.79, 14.579], [5.429, 5.685, 9.606], [10.45, 6.092, 10.683], [9.56, 9.828, 8.283], [7.538, 0.737, 11.812], [1.297, 8.131, 5.371], [8.932, 6.107, 10.027], [3.49, 8.549, 14.836], [8.597, 4.931, 5.671], [8.152, 8.674, 11.67], [7.542, 2.216, 9.599], [1.822, 2.698, 12.964], [0.085, 3.268, 6.283], [9.342, 3.882, 14.152], [6.299, 9.35, 13.281], [8.351, 9.051, 7.527], [9.152, 0.88, 8.113], [5.559, 10.349, 6.904], [3.948, 1.427, 10.059], [0.118, 7.57, 11.307], [2.138, 6.81, 7.547], [1.604, 0.494, 10.586], [9.71, 9.431, 9.789], [5.757, 2.663, 11.495], [0.396, 2.823, 12.194], [9.245, 4.48, 8.255], [2.243, 1.184, 7.938], [7.773, 6.522, 7.622], [9.611, 3.735, 12.572], [2.348, 8.124, 13.735], [9.147, 3.828, 6.747], [1.614, 5.299, 5.488], [4.349, 1.857, 11.584], [8.038, 7.598, 5.286], [1.598, 0.23, 5.536], [6.657, 4.666, 8.882], [1.607, 3.85, 6.293], [4.051, 5.562, 8.805], [10.165, 6.702, 6.651], [6.602, 9.758, 5.765], [7.277, 2.199, 11.172], [1.216, 6.734, 6.212], [4.485, 0.824, 12.782], [5.493, 7.331, 9.699], [4.921, 8.862, 9.613], [2.69, 1.112, 6.368], [6.922, 9.718, 11.868], [10.239, 5.182, 12.041], [9.694, 8.897, 11.295], [2.63, 6.581, 13.243], [1.438, 10.444, 12.127], [8.066, 5.465, 8.803], [5.302, 5.209, 11.104], [8.281, 3.297, 11.798], [8.619, 6.443, 6.25], [5.19, 9.317, 8.136], [2.451, 5.576, 8.56], [8.099, 9.102, 5.916], [5.7, 4.17, 22.522], [4.231, 7.671, 23.909], [2.935, 2.424, 24.284], [4.462, 7.607, 18.739], [5.377, 9.421, 24.335], [9.855, 4.516, 19.194], [7.237, 5.542, 15.931], [8.23, 4.172, 22.332], [7.398, 5.958, 20.557], [6.817, 5.921, 22.813], [1.566, 2.424, 22.81], [4.184, 2.352, 20.512], [10.009, 7.278, 19.401], [4.369, 4.147, 18.736], [1.567, 9.423, 22.807], [0.323, 2.661, 18.739], [10.628, 2.421, 24.336], [3.014, 0.702, 20.144], [4.233, 9.529, 20.395], [2.936, 9.426, 24.282], [2.934, 5.927, 24.283], [4.23, 0.671, 23.912], [8.204, 4.079, 20.149], [7.262, 8.384, 18.391], [2.978, 4.051, 20.186], [5.995, 6.585, 13.636], [1.66, 2.474, 20.548], [1.715, 4.324, 18.611], [3.487, 7.663, 16.817], [2.98, 7.673, 22.325], [1.933, 7.452, 18.567], [5.375, 5.92, 24.335], [1.72, 9.316, 20.592], [8.185, 5.924, 24.289], [6.89, 2.432, 20.68], [5.56, 2.434, 18.907], [0.45, 4.173, 22.523], [7.019, 9.431, 20.728], [0.451, 7.673, 22.522], [10.629, 9.422, 24.335], [9.481, 7.672, 23.915], [9.42, 2.242, 20.191], [7.255, 3.68, 18.467], [5.504, 9.449, 18.746], [8.817, 6.788, 14.032], [3.1, 7.76, 20.223], [4.229, 4.17, 23.913], [8.231, 0.672, 22.33], [9.91, 5.266, 16.588], [8.187, 2.424, 24.29], [8.232, 7.671, 22.331], [0.616, 9.069, 18.718], [2.302, 5.922, 20.726], [6.818, 2.423, 22.815], [1.706, 2.468, 17.081], [4.955, 9.276, 16.829], [1.897, 6.092, 16.444], [2.98, 0.673, 22.326], [5.702, 0.673, 22.523], [9.483, 0.671, 23.913], [0.452, 0.672, 22.519], [1.566, 5.924, 22.809], [0.498, 5.893, 18.11], [5.377, 2.421, 24.339], [6.818, 9.422, 22.812], [8.136, 0.709, 20.248], [5.704, 7.671, 22.522], [9.48, 4.172, 23.916], [8.186, 9.425, 24.288], [8.176, 7.788, 20.025], [2.978, 4.173, 22.328], [10.628, 5.923, 24.337], [9.346, 2.035, 17.404], [3.175, 2.996, 12.013], [10.076, 8.672, 17.098], [0.902, 7.982, 14.426], [0.406, 0.433, 15.719], [10.388, 9.991, 12.259], [5.53, 2.683, 16.882], [1.258, 0.669, 18.694], [8.497, 10.102, 16.828], [7.79, 3.246, 16.241], [5.818, 9.657, 10.688], [3.25, 1.045, 15.542], [1.863, 0.692, 16.584], [7.245, 8.521, 15.61], [9.361, 9.852, 19.473], [2.202, 9.492, 17.255], [7.267, 6.904, 14.818], [7.304, 1.018, 15.545], [4.458, 6.09, 16.21], [4.259, 0.783, 18.558], [3.699, 4.02, 16.446], [6.914, 0.651, 18.599], [0.442, 5.814, 14.651], [4.319, 5.088, 13.018], [5.203, -0.046, 14.783], [1.998, 3.822, 14.132]]}, "run_times": ["melt and quench of 2 cells with the learned potential PET-MAD, 64 runs (170 atoms): 2,316 to 6,025 s each on 4 vCPUs (AMD EPYC, Intel Xeon).", "r²SCAN relaxation, 127 runs (170 atoms): 137 to 1,621 s each on 16 vCPUs (AMD EPYC, Intel Xeon).", "HSE06 single point, 4 runs (170 atoms): 528 to 2,302 s each on 16 vCPUs (AMD EPYC, Intel Xeon)."]}